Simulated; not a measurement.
{"formula": "AgBi3O6", "space_group": "Cmc2_1", "property": "Bader charges", "method": {"name": "r²SCAN, with Bader's analysis of the density", "program": "our DFT code", "known_error": "In our tests on over 100 crystals, our DFT code's and VASP's mean charges of an element differed by 0.01 e in the median, and by about 0.3 e at most, in perchlorates, where our DFT code's match a calculation with all the electrons."}, "notes": ["Sites are numbered by element in the order of the structure's list, and are given only where an element's atoms differ by 0.05 e or more.", "A Bader charge is not an oxidation state: in a salt it's usually smaller, and in an alloy it also counts how the atoms share the space.", "Our own script averages the atoms' charges, and gives any maximum of the density on a bond between two like atoms of a non-metal or metalloid to those atoms.", "Electrons between the atoms, as in an electride, count as an atom's unless the density has a maximum there.", "The values leave out spin–orbit coupling.", "The remaining notes are on the crystal's structure and ground state.", "r²SCAN puts Cu's and Ag's filled d levels too high, so such a compound's gap is typically 0.8 to 1.5 eV too narrow, and can close."], "values": {"mean_charges_e": {"Ag": 0.86, "Bi": 2.04, "O": -1.17}, "charges_of_unlike_sites_e": {"Bi1": 2.25, "Bi2": 1.94, "O1": -1.11, "O2": -1.14, "O3": -1.18, "O4": -1.19}, "mean_basin_volumes_Å3": {"Ag": 17.2, "Bi": 17.0, "O": 13.5}}, "structure": {"cell": {"a": 9.462, "b": 11.15, "c": 5.656}, "sites": [["Ag", "4a", 0, 0.1433, 0], ["Bi", "4a", 0, 0.3994, 0.4588], ["Bi", "8b", 0.1955, 0.1214, 0.5056], ["O", "4a", 0, 0.0252, 0.2909], ["O", "4a", 0, 0.2313, 0.6679], ["O", "8b", 0.1404, 0.4698, 0.7422], ["O", "8b", 0.1585, 0.2667, 0.2484]], "relaxed_in": "r²SCAN", "starting_structure": "a calculated one from the Alexandria database"}, "ground_state": {"method": "r²SCAN", "program": "our DFT code", "energy_above_hull_meV_per_atom": 94, "magnetic_order": "none"}, "notes_on_the_results": {"notes": ["The remaining notes are on the crystal's structure and ground state.", "Another structure of this formula, one from Alexandria in space group P2_1/c, lies 56 meV per atom below the crystal."]}, "run_times": {"this_property": ["Our DFT code, r²SCAN single point with Bader charges (20 atoms, 336 k-points): 18 s on 16 vCPUs (AMD EPYC)."]}}